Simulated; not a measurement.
{"formula": "MgNiO2", "space_group": "I4_1/amd", "property": "lattice thermal conductivity", "of": {"temperature_K": 300}, "method": {"name": "the phonons' Boltzmann equation with three-phonon, four-phonon and isotope scattering but none by spins, and wave-like tunnelling between branches, on forces from r²SCAN+U", "program": "The DFT code, phono3py 4.13 and FourPhonon 1.3, with our own scripts for the force constants", "known_error": "In our test of r²SCAN near 300 K on 44 crystals that are bonded in three dimensions, it lay typically 13% above single crystals' measured values and 50% above polycrystals', and one in ten was off by a factor of 2. None of those was a metal or a magnet, or held hydrogen."}, "notes": ["The crystal is taken as perfectly ordered, and any mixing of its elements on one kind of site, as in a solid solution, would usually lower the conductivity, and greatly if their masses differ widely.", "The conductivity is a mean over directions, for the perfect lattice as it is at 0 K, whether or not that survives to this temperature.", "The force constants were fitted to the forces in 48 randomly displaced supercells, with Born charges found by perturbation theory with PBEsol+U, on the crystal as relaxed in that, with a U of 6.2 eV on Ni.", "The strongest bonds set the cubic forces' share, which says little of a loosely held atom.", "The carriers' medians are weighted by the heat that each mode carries, and that of the free path needn't be the product of the other two. These medians follow whichever modes still carry the heat, so more scattering can raise them.", "Branches are counted from the lowest at each wavevector.", "The phonons' mesh has 1,210 wavevectors, and a listed mode's share of the heat is that of all its equivalent wavevectors together. The modes nearest Γ also stand for the longer waves that the mesh misses, so their shares, and those of the lowest frequencies, depend on the mesh.", "Tunnelling between branches is in the conductivity, and is left out of the shares of the heat and of the medians.", "The grains' walls are taken to scatter every phonon. The values by axis within one grain have the bulk crystal's tunnelling.", "The heat capacity and the diffusivity too are the vibrations' alone.", "Wavevectors q are in the reciprocal axes of the conventional cell.", "The remaining notes are on the crystal's structure and ground state.", "In our tests on oxides of divalent Mn or Ni, the gap in r²SCAN with a U was mostly too narrow, by up to 1.8 eV.", "r²SCAN+U can choose the wrong magnetic order, or give one to a crystal that really has none."], "structure": {"origin_choice": 2, "cell": {"a": 4.191, "c": 8.371}, "sites": [["Mg", "4a", 0, 0.75, 0.125], ["Ni", "4b", 0, 0.25, 0.375], ["O", "8e", 0, 0.25, 0.1244]], "relaxed_in": "r²SCAN+U (U = 2.4 eV on Ni)", "starting_structure": "a calculated one from the Alexandria database"}, "values": {"conductivity_W_per_m_K": 38, "conductivity_by_axis_W_per_m_K": {"a": 39, "b": 39, "c": 36}, "isotopically_pure_conductivity_W_per_m_K": 39, "conductivity_in_100_nm_grains_W_per_m_K": 13, "conductivity_by_axis_within_one_100_nm_grain_W_per_m_K": {"a": 13, "b": 13, "c": 12}, "frequency_below_which_heat_is_carried_in_100_nm_grains_cm-1": {"50%": 142, "90%": 378}, "percent_of_heat_by_the_lowest_three_branches_in_100_nm_grains": 71, "lattice_thermal_diffusivity_mm2_per_s": 11, "isochoric_heat_capacity_MJ_per_m3_K": 3.47, "heat_carriers": {"median_free_path_nm": 410, "median_speed_km_per_s": 4.7, "median_lifetime_ps": 89, "percent_of_heat_capacity_that_carries_half_the_heat": 0.23}, "frequency_below_which_heat_is_carried_cm-1": {"50%": 77, "90%": 209}, "percent_of_heat_by_frequency_cm-1": {"0 to 50": 33, "50 to 100": 29, "100 to 150": 22, "150 to 200": 6, "200 to 250": 2, "250 to 300": 3, "300 to 350": 2, "over 350": 4}, "percent_of_heat_by_branch": {"1": 33, "2": 44, "3": 13, "4": 1, "5": 0, "6": 0, "7 to 24": 9}, "modes_that_carry_the_most_heat": [{"branch": 2, "at": "q = (1/11, 0, 0)", "equivalent_wavevectors": 4, "frequency_cm-1": 35, "speed_km_per_s": 4.8, "lifetime_ps": 620, "percent_of_heat": 12.5}, {"branch": 1, "at": "q = (1/11, 0, 0)", "equivalent_wavevectors": 4, "frequency_cm-1": 35, "speed_km_per_s": 4.8, "lifetime_ps": 440, "percent_of_heat": 8.7}, {"branch": 2, "at": "q = (1/11, 0, 1/5)", "equivalent_wavevectors": 8, "frequency_cm-1": 52, "speed_km_per_s": 4.8, "lifetime_ps": 200, "percent_of_heat": 7.5}, {"branch": 2, "at": "q = (0, 0, 1/5)", "equivalent_wavevectors": 2, "frequency_cm-1": 38, "speed_km_per_s": 4.7, "lifetime_ps": 370, "percent_of_heat": 4.1}, {"branch": 1, "at": "q = (0, 0, 1/5)", "equivalent_wavevectors": 2, "frequency_cm-1": 38, "speed_km_per_s": 4.7, "lifetime_ps": 370, "percent_of_heat": 4.1}, {"branch": 1, "at": "q = (1/11, 1/11, 0)", "equivalent_wavevectors": 4, "frequency_cm-1": 49, "speed_km_per_s": 4.8, "lifetime_ps": 200, "percent_of_heat": 3.5}, {"branch": 2, "at": "q = (2/11, 0, 1/5)", "equivalent_wavevectors": 8, "frequency_cm-1": 79, "speed_km_per_s": 4.6, "lifetime_ps": 110, "percent_of_heat": 2.9}, {"branch": 3, "at": "q = (1/11, 1/11, 1/5)", "equivalent_wavevectors": 8, "frequency_cm-1": 104, "speed_km_per_s": 7.7, "lifetime_ps": 34, "percent_of_heat": 2.8}], "heat_capacity_weighted_anharmonic_linewidth_percent_of_frequency": 1.0, "cubic_forces_at_classical_thermal_displacements_percent_of_harmonic": 15, "four_phonon_percent_of_heat_carrying_phonons_scattering": 6, "tunnelling_percent_of_conductivity": 1}, "ground_state": {"method": "r²SCAN+U", "program": "dft", "energy_above_hull_meV_per_atom": 0, "magnetic_order": "antiferromagnetic"}, "notes_on_the_results": {"notes": ["The forces are those of the antiferromagnetic state that was calculated, at 0 K. Its spins then have less symmetry than the crystal, so the fit averages the force constants over their domains, and misses the harmonic forces by 1.0%. Heat that the spins carry is left out, and so is their scattering of phonons. That scattering would lower the lattice's part, above all where the spins are disordered. In our test at 300 K, MnF₂, MnO and MnTe, and NiO and Fe₂O₃ with a U, came out at 0.7 to 1.4 times their measured conductivities, but Cr₂O₃ at 3.4 times.", "The conductivity would be 6% higher without four-phonon scattering, and unchanged in the relaxation-time approximation.", "Our own correction for the longest sound waves, which phono3py's mesh samples poorly, gives 19% of the conductivity.", "Tunnelling isn't calculated again for the mean values without four-phonon scattering, with one isotope of each element and in grains, but is held at 0.47 W/(m K).", "By the fitted force constants, the lowest optical mode at Γ is 207 cm⁻¹, moving the atoms mostly perpendicular to c, with 85% of its kinetic energy on Ni; and the lowest mode of the waves that double the cell, at the zone-boundary point q = (0, 0, 1), is 157 cm⁻¹, moving the atoms mostly perpendicular to c, with 76% of its kinetic energy on Ni and 16% on O.", "A separate calculation of its harmonic spectrum, by frozen waves, found no imaginary mode at its own wavevectors."]}, "run_times": {"this_property": ["Drawing of randomly displaced supercells: 2 s on 4 vCPUs (AMD EPYC).", "r²SCAN+U single point, 50 runs (spin-polarised): from 11 s (64 atoms, 4 k-points) to 49 s (80 atoms, 12 k-points) on 16 vCPUs (AMD EPYC), summing to 21 min.", "r²SCAN+U single point, 2 runs (48 atoms, 4 k-points, spin-polarised): 32 to 33 s each on 4 vCPUs (AMD EPYC).", "PBEsol+U single point (16 atoms, 60 k-points, spin-polarised): 12 s on 4 vCPUs (AMD EPYC).", "PBEsol+U single point (16 atoms, 280 k-points, spin-polarised): 14 s on 16 vCPUs (AMD EPYC).", "PBEsol+U relaxation (16 atoms, 60 k-points, spin-polarised, 4 steps): 10 s on 16 vCPUs (AMD EPYC).", "PBEsol+U single point with band energies, 3 runs (16 atoms, 280 k-points, spin-polarised): from 9 s (bands at 10 k-points) to 17 s (bands at 122 k-points) on 16 vCPUs (AMD EPYC), summing to 42 s.", "PBEsol+U DFPT permittivity and Born charges with their ground state (16 atoms, 60 k-points, 960-point k-mesh for the field's response in a reduced basis, spin-polarised): 5.3 min on 32 vCPUs (AMD EPYC).", "phono3py and FourPhonon, phonon Boltzmann transport with three-phonon scattering and randomly sampled four-phonon processes, after a fit of force constants to given forces (8 atoms, 1,210 three-phonon q-points): 4.8 min on 16 vCPUs (AMD EPYC).", "Together these used 10 vCPU-hours."]}}